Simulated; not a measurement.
{"formula": "Y3Sc3NiTe2", "space_group": "P-62m", "property": "magnetic moments under pressure", "method": {"name": "r²SCAN, from cells of slightly less and more volume with the shape and atoms relaxed, at 0 K", "program": "dft", "known_error": "In our tests of r²SCAN on three strongly magnetic metals, the net moment's fall with pressure was within 12% of the measured one in two of them, but three times too small in YFe₂, and in 29 crystals whose d ln m/d ln V was 1 or more, another meta-GGA found no magnetic order in half, and typically differed by a factor of two in the rest."}, "notes": ["The values leave out spin–orbit coupling."], "caution": "Some of these results are doubtful; see the notes after them.", "values": {"log_moment_slope_with_log_volume": null, "hydrostatic_bulk_modulus_GPa": 68.3}, "structure": {"cell": {"a": 7.972, "c": 3.969}, "sites": [["Y", "3f", 0.3905, 0, 0], ["Sc", "3g", 0.7726, 0, 0.5], ["Ni", "1a", 0, 0, 0], ["Te", "2d", "1/3", "2/3", 0.5]], "relaxed_in": "r²SCAN", "starting_structure": "a calculated one from the Open Quantum Materials Database"}, "ground_state": {"method": "r²SCAN", "program": "dft", "energy_above_hull_meV_per_atom": 10, "magnetic_order": "ferromagnetic", "kind_of_order_is_decided_in_this_method": false}, "notes_on_the_results": {"notes": ["With 2% less and more volume (steps of 0.02 in ln V), and the shape and atoms relaxed, in the same magnetic order, the pressure changes by +1.43 and −1.30 GPa, which is a bulk modulus of 68.3 GPa. Each 1% of volume changes a by 0.34% and c by 0.31%.", "The integral of the spin density's size, which is 0.15 μB per atom, changes by +3.94% when squeezed and by −6.78% when stretched. Those make no single slope, as where the spin state changes. The squeezed side alone gives a d ln m/d ln V of −1.97 and the stretched side −3.39, and neither counts as a result.", "Its elastic constants didn't settle whether the structure is mechanically stable, and these results are for it with its symmetry kept.", "The remaining notes are on the crystal's structure and ground state.", "The magnetic order is undecided, since the lowest states are too close to rank with confidence. DFT often gives a metal weak moments that the real one lacks, so this one's may not be real."]}, "run_times": {"this_property": ["r²SCAN relaxation in a fixed cell, 5 runs (9 atoms, 637 k-points, spin-polarised): from 28 s (2 steps) to 57 s (3 steps) on 16 vCPUs, summing to 3.5 min."]}}